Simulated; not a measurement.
{"formula": "Tl2Ag(CO3)2", "space_group": "C2/m", "property": "effective masses", "method": {"name": "r²SCAN without spin–orbit coupling or phonons, as the bare bands' conductivity masses, averaged over each edge's carriers at 300 K", "program": "The DFT code and BoltzTraP2 26.3.1", "known_error": "We have no test on magnets, whose masses depend strongly on the functional."}, "notes": ["A carrier's mass is the harmonic mean over directions.", "The distance to the next band is the least at one k-point, among the states within 0.1 eV of the edge.", "The masses are averaged over magnetic domains.", "Spin–orbit coupling on its heavy atoms can change the masses markedly.", "The moments are held in their order, which a real crystal may have lost at 300 K. Another order, even of nearly the same energy, can halve or double a heavy mass.", "Values are capped at 50 mₑ. A heavier mass is only rough, and the interpolation's noise can make it far too light.", "The remaining notes are on the crystal's structure and ground state.", "r²SCAN can choose the wrong magnetic order, or give one to a crystal that really has none."], "caution": "Some of these results are doubtful; see the notes after them.", "structure": {"cell": {"a": 11.335, "b": 5.207, "c": 6.585, "beta": 118.05}, "sites": [["Tl", "4i", 0.1845, 0, 0.7053], ["Ag", "2a", 0, 0, 0], ["C", "4i", 0.4897, 0, 0.7725], ["O", "4i", 0.3873, 0, 0.1639], ["O", "8j", 0.0803, 0.2893, 0.2638]], "relaxed_in": "r²SCAN", "starting_structure": "a calculated one from the Alexandria database"}, "values": {"electron_mass_mₑ": 0.57, "electron_masses_by_direction_mₑ": {"along b": 0.19, "at 15° from the normal to the ab plane": 14, "at 15° from a": "over 50"}, "electron_density_of_states_mass_mₑ": 3.3, "effective_density_of_conduction_states_at_300_K_per_cm3": 1.5e+20, "distance_to_the_next_conduction_band_of_its_spin_eV": 3.3, "hole_mass_mₑ": 0.54, "hole_masses_by_direction_mₑ": {"along b": 0.18, "at 27° from the normal to the ab plane": 12, "at 5° from [10−1]": "over 50"}, "hole_density_of_states_mass_mₑ": 4.4, "effective_density_of_valence_states_at_300_K_per_cm3": 2.3e+20, "distance_to_the_next_valence_band_of_its_spin_eV": 0.34}, "ground_state": {"method": "r²SCAN", "program": "dft", "energy_above_hull_meV_per_atom": 26, "magnetic_order": "antiferromagnetic"}, "notes_on_the_results": {"notes": ["Electrons: 0.19 mₑ along b, 14.2 at 15° from the normal to the ab plane and 60 at 15° from a, with a harmonic mean of 0.57. Their density-of-states mass, with all bands and valleys, is 3.27 mₑ. At the edge's own wavevector, the next band of its spin lies 3.77 eV higher. Among the states within 0.1 eV of the edge, that vertical distance falls to about 3.30 eV.", "Holes: 0.18 mₑ along b, 11.6 at 27° from the normal to the ab plane and 91 at 5° from [10−1], with a harmonic mean of 0.54. Their density-of-states mass, with all bands and valleys, is 4.39 mₑ. At the edge's own wavevector, the next band of its spin lies 0.66 eV lower. Among the states within 0.1 eV of the edge, that vertical distance falls to about 0.34 eV.", "The gap of these bands, 0.41 eV, is well under HSE06's, 1.72, so a light band's mass is probably too light.", "The magnetic cell is twice as large as the crystal's primitive cell. That folds the bands, so the next band can be the same one, brought from another wavevector.", "The remaining notes are on the crystal's structure and ground state.", "In r²SCAN, a gap as narrow as this crystal's is often half the real one, or less."]}, "run_times": {"this_property": ["r²SCAN single point with band energies, 6 runs (22 atoms, 288 k-points, spin-polarised): from 26 s (bands at 1 k-point) to 3.0 min (bands at 320 k-points) on 16 vCPUs, summing to 11 min.", "BoltzTraP2, band interpolation and Boltzmann transport (22 atoms, 8 bands, 612 irreducible k-points): 8 s on 4 vCPUs (AMD EPYC).", "Together these used 2.9 vCPU-hours."]}}